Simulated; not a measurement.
{"formula": "SiAsH", "space_group": "Pm", "property": "relaxed structure and formation energy", "method": {"name": "r²SCAN+rVV10", "program": "dft", "known_error": "On layered crystals in our tests, it missed measured formation enthalpies by 0.08 eV per atom and volumes by 1.9% on average. Its competing phases and elements may have used any of our builds. Put on one zero, their energies agreed within 0.13 meV per atom in nine of ten, but about one magnetic run in fifty ended in another state."}, "notes": ["A learned potential took the relaxation's first steps, and DFT finished it. No distortion of lower symmetry was looked for, except any that an order of spins or orbitals brings, so the crystal may be unstable against one.", "The hull is built from a list of measured and predicted phases of these elements, in the same method. Most of those were relaxed by a learned potential and then loosely by DFT, which in a few left the potential's cell as it was.", "The formation energy leaves out zero-point energy, which matters with so much hydrogen.", "A label such as Si1 counts that element's sites, in the structure's order.", "Our list of phases has no other structure of this formula, so none was compared.", "The gap in r²SCAN+rVV10 is typically 20 to 30% too narrow, by our tests."], "structure": {"cell": {"a": 4.987, "b": 3.659, "c": 5.964, "beta": 106.95}, "sites": [["Si", "1a", 0, 0, 0], ["Si", "1b", 0.1844, 0.5, 0.543], ["As", "1a", 0.8988, 0, 0.3655], ["As", "1b", 0.283, 0.5, 0.9584], ["H", "1a", 0.7213, 0, 0.8187], ["H", "1b", 0.466, 0.5, 0.5038]], "relaxed_in": "r²SCAN+rVV10", "before_relaxation": {"source": "a calculated one from the Alexandria database", "space_group": "Pm", "cell": {"a": 5.378, "b": 3.669, "c": 5.978, "beta": 105.05}, "sites": [["Si", "1a", 0, 0, 0], ["Si", "1b", 0.1588, 0.5, 0.5359], ["As", "1a", 0.8897, 0, 0.365], ["As", "1b", 0.2678, 0.5, 0.9531], ["H", "1a", 0.7444, 0, 0.8228], ["H", "1b", 0.4156, 0.5, 0.4807]]}}, "values": {"formation_energy_eV_per_atom": -0.048, "energy_above_hull_meV_per_atom": 29, "cohesive_energy_eV_per_atom": 3.45, "band_gap_eV": 1.79, "gap_is_direct": false, "least_direct_gap_eV": 2.06, "density_g_per_cm3": 3.32, "volume_Å3_per_atom": 17.35, "magnetic_order": "none", "dimensions_of_bonding": 2, "is_polar": true, "nearest_neighbours_Å": {"Si–H": 1.49, "Si–As": 2.37}, "neighbours": {"Si1": "1 H at 1.49 Å and 3 As (2 at 2.37 and 1 at 2.38 Å) [SiHAs₃ tetrahedron, angles 101 to 113°]", "Si2": "1 H at 1.49 Å and 3 As (2 at 2.37 and 1 at 2.38 Å) [SiHAs₃ tetrahedron, angles 101 to 114°]", "As1": "3 Si (2 at 2.37 and 1 at 2.38 Å)", "As2": "3 Si (2 at 2.37 and 1 at 2.38 Å)", "H1": "1 Si at 1.49 Å", "H2": "1 Si at 1.49 Å"}, "shortest_distances_of_other_pairs_Å": {"Si–Si": 3.6}, "lowest_mixture_of_other_formulas": [{"formula": "SiAs", "space_group": "Cmc2_1", "share_of_atoms": 0.667, "formation_energy_eV_per_atom": -0.113, "structure_is_by_analogy": true}, {"formula": "H2", "space_group": "I4/mmm", "share_of_atoms": 0.333, "formation_energy_eV_per_atom": -0.004, "structure_is_from": "the Materials Project"}], "energy_above_that_mixture_meV_per_atom": 29}, "notes_on_the_results": {"notes": ["Through its 3 As and 1 H, each Si shares corners with 6 Si (Si–As–Si 99 to 101°).", "The strongest bonds, judged by their lengths, form layers, and the shortest contact between those is H–H at 2.66 Å. Between atoms other than H it is As–As at 3.79 Å.", "The formation energy is relative to diamond Si, grey As and H₂ molecules.", "No moments survive from a start with parallel spins.", "The band gap is indirect, from a point near k = (0.34, 0, −0.33) to the zone-boundary point k = (0.5, 0, 0). The least direct gap lies at the zone-boundary point k = (0.5, 0, 0). Here k is in the reciprocal axes of the conventional cell."]}, "run_times": {"relaxation_and_ground_state": ["The learned potential PET-MAD, first guess at the structure, which DFT may not use (6 atoms): 19 s on 4 vCPUs (AMD EPYC).", "r²SCAN+rVV10 single point (6 atoms, 80 k-points, spin-polarised): 18 s on 4 vCPUs (Intel Xeon).", "r²SCAN+rVV10 relaxation, 2 runs (6 atoms): 13 s (96 k-points, 7 steps) and 17 s (80 k-points, 11 steps) on 4 vCPUs (Intel Xeon).", "r²SCAN+rVV10 relaxation (6 atoms, 360 k-points, 7 steps): 14 s on 16 vCPUs (Intel Xeon).", "r²SCAN+rVV10 single point with band energies, 3 runs (6 atoms, 96 k-points): from 5 s (bands at 22 k-points) to 11 s (bands at 177 k-points) on 4 vCPUs (Intel Xeon), summing to 24 s.", "Together these used 9.8 vCPU-minutes."]}}